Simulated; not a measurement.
{"formula": "EuAuGe", "space_group": "Imm2", "property": "orbital make-up of the electronic states", "method": {"name": "r²SCAN, with Löwdin's projections of the states", "program": "our DFT code", "known_error": "In our tests on 61 crystals, our DFT code and VASP agreed within 0.05 eV on a centre and 1 point on a share nine times in ten, but another choice of orbitals often changes a share by 10 to 60% of itself, and typically moves a centre by 0.1 eV, or by 0.3 for an early metal's d and 0.7 for a metal's p."}, "notes": ["Our DFT code projects the states on free atoms' orbitals, made orthogonal by Löwdin's method, and our own script averages over energy, so counts and shares are approximate.", "A shell's centre is the mean energy of the middle 80% of its filled states, over all its element's atoms, and its marks are the means around their 10% and 90% points. Its count includes its share of the bonds, so a formally empty shell has one too.", "Energies are from the Fermi level, and states are counted down to −12 eV, or −17 for Eu 5d, Ge 4s and Ge 4p. A shell may have gaps between its marks, so its centre is a mean and needn't be a level. Weight in a distant band can pull a mark far out, and the centre too.", "Densities of states are of both spins, and are converged to about 5%, except beside narrow peaks and in dips. Those at the Fermi level are averaged over about 0.1 eV, so beside a steep edge they take in its tail.", "The rest of the states lies in shells that aren't named, such as most elements' outer s, or in no orbital, as between the atoms. Most metals' empty p shells aren't projected on, so their neighbours' counts and shares take in part of that weight.", "The d shell of Eu is wide enough to take in part of the neighbours' states, so its weight in the filled states and at the Fermi level can be too high.", "These states are calculated without spin–orbit coupling, which would split Au 5d and Eu 4f.", "The remaining notes are on the crystal's structure and ground state.", "r²SCAN puts Eu's filled 4f levels too high, which narrows the gap of a compound of divalent Eu or closes it, and its volume can be 5% too small.", "r²SCAN can choose the wrong magnetic order in a metal."], "structure": {"cell": {"a": 4.59, "b": 7.388, "c": 7.875}, "sites": [["Eu", "2a", 0, 0, 0], ["Eu", "2b", 0, 0.5, 0.0732], ["Au", "4d", 0, 0.2177, 0.371], ["Ge", "4d", 0, 0.3116, 0.7026]], "relaxed_in": "r²SCAN", "starting_structure": "a measured one from the Crystallography Open Database"}, "values": {"filled_shells": {"Eu 5d": {"electrons_per_atom": 1.7, "centre_eV": -3.68, "lower_mark_eV": -8.9, "upper_mark_eV": -0.6}, "Eu 4f": {"electrons_per_atom": 6.8, "centre_eV": -0.43, "lower_mark_eV": -0.6, "upper_mark_eV": -0.3}, "Au 5d": {"electrons_per_atom": 9.6, "centre_eV": -5.24, "lower_mark_eV": -5.9, "upper_mark_eV": -4.0}, "Ge 4s": {"electrons_per_atom": 1.4, "centre_eV": -8.88, "lower_mark_eV": -10.5, "upper_mark_eV": -3.4}, "Ge 4p": {"electrons_per_atom": 2.9, "centre_eV": -3.15, "lower_mark_eV": -6.1, "upper_mark_eV": -1.1}}, "states_at_the_fermi_level_per_eV_per_atom": 0.45, "mean_states_per_eV_per_atom_in_ranges_from_the_fermi_level": {"−1.5 to 0 eV": 1.76, "−0.3 to 0 eV": 0.7, "0 to 0.3 eV": 0.51, "0 to 1.5 eV": 0.49}, "shares_at_the_fermi_level_percent": {"Eu 4f": 34, "Eu 5d": 33, "Ge 4p": 16, "Au 5d": 4, "Ge 4s": 3, "the rest": 12}, "states_at_the_fermi_level_per_eV_per_atom_of_its_element": {"Eu 5d": 0.44, "Eu 4f": 0.46, "Au 5d": 0.052, "Ge 4s": 0.034, "Ge 4p": 0.21}}, "ground_state": {"method": "r²SCAN", "program": "our DFT code", "energy_above_hull_meV_per_atom": 0, "magnetic_order": "ferromagnetic"}, "notes_on_the_results": {"notes": ["Within 1.5 eV of the Fermi level the density of states, per eV and atom and averaged over about 0.1 eV, is highest (8.32) at −0.45 eV. It stays above half of that from −0.58 to −0.33 eV. Within 1.5 eV of the Fermi level it is lowest (0.25) at −0.90 eV.", "The remaining notes are on the crystal's structure and ground state.", "Spin–orbit coupling takes the ground state's density of states at the Fermi level from 0.45 to 0.58 per eV per atom."]}, "run_times": {"this_property": ["Our DFT code, r²SCAN single point with density of states (6 atoms, 9×9×9 k-mesh, 17×17×17 k-mesh for the density of states, spin-polarised): 2.1 min on 16 vCPUs (AMD EPYC)."]}}